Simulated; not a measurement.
{"formula": "AgMnP2Se6", "space_group": "C2", "property": "Bader charges", "method": {"name": "r²SCAN+rVV10, with Bader's analysis of the density", "program": "our DFT code", "known_error": "In our tests on over 100 crystals, our DFT code's and VASP's mean charges of an element differed by 0.01 e in the median, and by about 0.3 e at most, in perchlorates, where our DFT code's match a calculation with all the electrons."}, "notes": ["A Bader charge is not an oxidation state: in a salt it's usually smaller, and in an alloy it also counts how the atoms share the space.", "Our own script averages the atoms' charges, and gives any maximum of the density on a bond between two like atoms of a non-metal or metalloid to those atoms.", "Electrons between the atoms, as in an electride, count as an atom's unless the density has a maximum there.", "The remaining notes are on the crystal's structure and ground state.", "Without a U, r²SCAN+rVV10 can turn an insulating sulfide or selenide with moments into a metal, as r²SCAN did GaV₄S₈ in our tests, though most such metals had no gap in HSE06 either.", "r²SCAN+rVV10 can give a metal moments that are too large, or that the real one lacks, and can choose the wrong order."], "structure": {"cell": {"a": 6.338, "b": 11.036, "c": 7.018, "beta": 106.5}, "sites": [["Ag", "2a", 0, 0, 0], ["Mn", "2a", 0, 0.3327, 0], ["P", "4c", 0.0527, 0.6657, 0.1658], ["Se", "4c", 0.2269, 0.4946, 0.2576], ["Se", "4c", 0.2347, 0.3254, 0.7474], ["Se", "4c", 0.2491, 0.1791, 0.2548]], "relaxed_in": "r²SCAN+rVV10", "starting_structure": "a calculated one, made by putting other elements into a structure from the Materials Project or the Crystallography Open Database and relaxing it with the learned potential PET-OMat"}, "values": {"mean_charges_e": {"Ag": 0.39, "Mn": 1.17, "P": 0.41, "Se": -0.4}, "mean_basin_volumes_Å3": {"Ag": 18.9, "Mn": 11.9, "P": 14.6, "Se": 29.2}}, "ground_state": {"method": "r²SCAN+rVV10", "program": "our DFT code", "energy_above_hull_meV_per_atom": 0, "magnetic_order": "ferromagnetic"}, "run_times": {"this_property": ["Our DFT code, r²SCAN+rVV10 single point with Bader charges (10 atoms, 8×8×8 k-mesh, spin-polarised): 2.3 min on 16 vCPUs (AMD EPYC)."]}}